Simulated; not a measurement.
{"formula": "NaUGeO5", "space_group": "C2/c", "property": "magnetic ground state among collinear orders", "method": {"name": "r²SCAN+U (U = 1 eV on uranium)", "program": "dft", "known_error": "On oxides and halides of Ce and uranium we have tested it on only two measured magnets, which are too few to give its error."}, "notes": ["The moments are spins alone, and a site's is that within a sphere whose radius is about 0.4 of its atom's shortest bond.", "The values with spin–orbit coupling rest on a further run, with no atom moved and the spins started along c. All the others leave it out. A small change in an actinide's spin doesn't show that the coupling matters little.", "The moments on uranium are the spins alone, without the orbital moment, which opposes the spin and is usually as large or larger. The real moments on uranium, and their order, may be quite different, or they may vanish.", "In our tests on UO₂, CeO₂ and CeF₃, the gap in r²SCAN+U was about 1 to 3 eV too narrow (against the measured gaps in Chen and Kaltsoyannis, J. Phys. Chem. C 126, 11426, 2022; Lukens et al., Chemical Science, 2023; and Itoh et al., Journal of Luminescence, 2009).", "With spin–orbit coupling a gap in r²SCAN+U is usually too narrow, so it needn't be nearer the real one than the gap without."], "caution": "Some of these results are doubtful; see the notes after them.", "structure": {"cell": {"a": 7.099, "b": 9.297, "c": 7.845, "beta": 114.08}, "sites": [["Na", "4e", 0, 0.334, 0.25], ["U", "4a", 0, 0, 0], ["Ge", "4e", 0, 0.68, 0.25], ["O", "4e", 0, 0.0819, 0.25], ["O", "8f", 0.107, 0.2101, 0.6303], ["O", "8f", 0.1814, 0.4365, 0.9086]], "relaxed_in": "r²SCAN+U (U = 1 eV on uranium)", "starting_structure": "a calculated one from the Alexandria database"}, "values": {"magnetic_order": "antiferromagnetic", "kind_of_order_is_decided_in_this_method": true, "net_moment_μB_per_formula_unit": 0.0, "site_moments_μB": {"U": [0.9, -0.9]}, "with_spin_orbit": {"sizes_of_spin_moments_μB": {"U": 0.83}}, "without_it_on_the_same_k_points": {"sizes_of_spin_moments_μB": {"U": 0.9}}, "list_of_orders": [{"order": "spins opposed in all of the U–U pairs at 3.92 Å and all at 5.85 Å", "energy_meV_per_magnetic_atom": -3.9}, {"order": "spins opposed in all of the U–U pairs at 3.92 Å and half at 5.85 Å", "energy_meV_per_magnetic_atom": -3.8}, {"order": "the ground state's order (spins opposed in all of the U–U pairs at 3.92 Å and none at 5.85 Å)", "energy_meV_per_magnetic_atom": -3.8}, {"order": "spins opposed in half of the U–U pairs at 3.92 Å and all at 5.85 Å", "energy_meV_per_magnetic_atom": -2.0}, {"order": "parallel spins", "energy_meV_per_magnetic_atom": 0}]}, "ground_state": {"method": "r²SCAN+U", "program": "dft", "energy_above_hull_meV_per_atom": 0}, "notes_on_the_results": {"notes": ["By their coarse meshes of k-points, the list's energies can be several meV off.", "Spins are opposed in all of the U–U pairs at 3.92 Å. The spins form alternating (001) layers, 3.6 Å apart.", "This is the lowest state found from nine collinear starts. The list's distances and energies, per U, are from rougher runs with fewer k-points, on the structure relaxed from parallel spins. With the full k-points, and relaxed only where that promised a gain, this state lies 3.8 meV per U below parallel spins. Relaxing this order promised next to no gain, so its structure is the one to which the parallel start relaxed. The order that is lowest in the list has no final run to set against this one, so the pattern of the opposed spins is in doubt. The list leaves out further states, from −1.8 up.", "The electrons with a U may settle in several states, and this is the lowest that a search found in this cell."]}}